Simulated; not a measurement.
{"formula": "ZrN", "space_group": "Fm-3m", "property": "phonon-limited electrical resistivity", "method": {"name": "Harmonic phonons and their coupling to the electrons by linear response in r²SCAN, without spin–orbit coupling, and then the Boltzmann equation, whose result our own script scales to the converged plasma energy", "program": "dft", "known_error": "In our tests it gave 0.35 to 1.6 times the measured resistivities of 37 compounds, and typically 0.85 times."}, "notes": ["The mesh of phonons stands for a supercell 13 Å wide. The electrons' smearing of 0.4 eV, with which the phonons were calculated, can hide a weak charge-density wave.", "The wire is a square one, whose walls scatter every electron diffusely.", "In our tests on 20 superconductors, λ in r²SCAN was typically 1.5 times the value inferred from experiment."], "caution": "Some of these results are doubtful; see the notes after them.", "values": {"resistivity_300K_microohm_cm": 14, "resistivity_rise_300K_percent_per_K": 0.42, "resistivity_77K_microohm_cm": 1.4, "resistivity_of_8nm_wire_along_best_of_three_axes_300K_microohm_cm": 21, "current_weighted_mean_free_path_300K_nm": 4.8, "drude_lifetime_300K_fs": 4.3, "electronic_thermal_conductivity_by_wiedemann_franz_300K_W_per_m_K": 51, "plasma_energy_eV": 8.9, "root_mean_square_fermi_speed_1e6_m_per_s": 1.06, "states_of_both_spins_at_fermi_level_per_eV_per_atom": 0.32, "electron_phonon_coupling_lambda": 0.84, "transport_electron_phonon_coupling": 1.14, "phonon_energy_below_which_half_of_the_transport_coupling_lies_meV": 25}, "measured": ["The measured resistivity is 12 μΩ cm, at 300 K, by electronic transport measurements, on a single-crystal film (Mei et al., Journal of Vacuum Science and Technology A, 2013).", "A measured resistivity includes scattering by defects, and in a magnet by spins.", "Measured: electron–phonon coupling constant 0.67.", "Measured: electron–phonon coupling constant 0.627 (by McMillan's formula from the critical temperature).", "Measured on ZrN (Fm-3m): plasma energy 7.35 eV (film, 295 K, Drude-Lorentz fit to published optical spectra).", "Measured on ZrN (Fm-3m): plasma energy 8.08 eV (film, Drude-Lorentz fit to a published dielectric function).", "Measured on ZrN (Fm-3m): plasma energy 8.07 eV (at room temperature, by spectroscopic ellipsometry, on an epitaxial film).", "Measured: resistivity 20 μΩ cm (cubic, 293 K).", "Measured: resistivity 13.6 μΩ cm (cubic (A1)).", "Measured: resistivity 21 μΩ cm (fcc)."], "structure": {"cell": {"a": 4.586}, "sites": [["Zr", "4a", 0, 0, 0], ["N", "4b", 0.5, 0.5, 0.5]], "relaxed_in": "r²SCAN", "starting_structure": "a measured one from the Crystallography Open Database"}, "ground_state": {"method": "r²SCAN", "program": "dft", "energy_above_hull_meV_per_atom": 0, "magnetic_order": "none"}, "notes_on_the_results": {"notes": ["In μΩ cm, the resistivity is 1207 times the transport coupling, λ_tr, over the square of the plasma energy in eV, times 0.86 for how fully 300 K excites the phonons, and times 0.97 for the rest: the current favours the states that scatter least, and the bands change within kT of the Fermi level. The rise with temperature and the value at 77 K are by Ziman's formula, which at 77 K lay 10 to 80% above the full Boltzmann equation in our tests.", "The mean free path isn't scaled to the converged plasma energy, and its convergence with the mesh for the Fermi surface wasn't checked. With an eighth of the points on the mesh for the Fermi surface, the resistivity comes out within 1%, and the wire's differs by 4%. The full mesh's density of states is within 3% of the converged one. The phonons' own mesh wasn't refined.", "The remaining notes are on the crystal's structure and ground state.", "Learned potentials relaxed some other structures of this formula and put them higher, and DFT didn't calculate them, so one may still be lower."]}, "run_times": {"this_property": ["r²SCAN single point (2 atoms, 7×7×7 k-mesh): 1 s on 4 vCPUs (AMD EPYC).", "r²SCAN relaxation, 2 runs (2 atoms, 2 steps): 3 s (15×15×15 k-mesh) and 5 s (20×20×20 k-mesh) on 4 vCPUs (AMD EPYC).", "r²SCAN DFPT electron–phonon coupling with its ground state, Boltzmann resistivity and Eliashberg equations (2 atoms, 12×12×12 k-mesh, 4×4×4 q-mesh, 30×30×30 fine k- and q-mesh): 4.8 min on 16 vCPUs (AMD EPYC).", "Together these used 77 vCPU-minutes."]}}